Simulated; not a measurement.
{"formula": "NiIn", "space_group": "Pm-3m", "property": "surface energy and work function", "of": {"face": "(1 0 0)", "termination": "half a plane of Ni, with In at 1.56 Å beneath it as cut"}, "method": {"name": "r²SCAN on a slab", "program": "dft", "known_error": "In our r²SCAN tests, work functions were 0.2 eV too low on average and up to 0.7 (37 faces of 16 crystals), and five elements' mean surface energies within 21% of measurement; compounds' are untested."}, "notes": ["The slab has no spin, so any moment that Ni would take up at the face is left out.", "The surface stress is rough: in our test on one face of a metal, it went from 0.8 to 1.9 N/m with the mesh and the thickness.", "The cut leaves half of one plane on each side, and a face that ends in a whole plane can have very different values.", "The cut breaks 41.2 Ni–In (2.70 Å), 20.6 Ni–Ni (3.11 Å) and 10.3 In–In (3.11 Å) bonds per nm², for the two new faces together.", "The slab is bare and stoichiometric. A learned potential (PET-OMat) chose its cut and starting positions, from which r²SCAN relaxed it. A reconstruction may have been missed, and no other thickness was tried.", "The remaining notes are on the crystal's structure and ground state.", "A real form can lie above another if it is made at high pressure or temperature. DFT can also misrank two forms, as r²SCAN puts rutile above anatase, and hcp Co above bcc."], "caution": "The crystal's structure or ground state is in some doubt; see the notes after the results.", "structure": {"cell": {"a": 3.114}, "sites": [["Ni", "1a", 0, 0, 0], ["In", "1b", 0.5, 0.5, 0.5]], "relaxed_in": "r²SCAN", "starting_structure": "a calculated one from the Materials Project", "slab": {"atoms": 20, "thickness_A": 15.6, "surface_cell": {"a": 3.11, "b": 6.23, "gamma": 90.0}}}, "values": {"surface_energy_J_per_m2": 1.52, "work_function_eV": 4.36, "tensile_surface_stress_averaged_over_directions_N_per_m": -0.3, "outer_atoms_move_out_from_slab_middle_A": {"Ni": -0.42}}, "ground_state": {"method": "r²SCAN", "program": "dft", "energy_above_hull_meV_per_atom": 106, "magnetic_order": "none"}, "notes_on_the_results": {"notes": ["Another cut of this face gives 1.56 J/m².", "The remaining notes are on the crystal's structure and ground state.", "The crystal lies 106 meV per atom above another structure of this formula, one from the Materials Project in space group P6/mmm."]}, "run_times": {"this_property": ["The learned potential PET-OMat, first guess at the structure, which DFT may not use (2 atoms): 7 s on 4 vCPUs (AMD EPYC).", "The learned potential PET-OMat, screening and relaxations of candidate slabs, 3 runs (at most 112 atoms): from 19 s (1 face) to 56 s (7 faces) on 16 vCPUs (AMD EPYC), summing to 95 s.", "r²SCAN relaxation in a fixed cell, 5 runs (cell with vacuum): from 15 s (14 atoms, 108 k-points, 4 steps) to 51 s (36 atoms, 45 k-points, 5 steps) on 16 vCPUs, summing to 2.1 min.", "r²SCAN single point, 5 runs (cell with vacuum): from 18 s (14 atoms, 234 k-points) to 64 s (36 atoms, 104 k-points) on 16 vCPUs (AMD EPYC), summing to 2.5 min.", "r²SCAN single point, 5 runs: from 16 s (4 atoms, 3,549 k-points) to 95 s (4 atoms, 3,848 k-points) on 4 vCPUs (Intel Xeon), summing to 3.3 min.", "Together these used 1.9 vCPU-hours.", "These runs were for 5 cuts of its faces together."]}}